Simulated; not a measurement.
{"formula": "Ba2ZnSi2O7", "space_group": "C2/c", "property": "Seebeck coefficient against doping and temperature", "of": {"carriers": "holes"}, "method": {"name": "Boltzmann equation at a constant relaxation time, on r²SCAN's bands with spin–orbit coupling", "program": "The DFT code and BoltzTraP2 26.3.1"}, "notes": ["BoltzTraP2 interpolated the bands from 115 k-points that symmetry leaves distinct, and misses further points near the edges by about 1 meV.", "Each mass is that of one parabolic band with as many holes and the same conductivity or Seebeck coefficient.", "The values without an axis are for grains of all orientations side by side. In so low a symmetry the axes are the conductivity's principal ones, which are found anew at each doping and temperature.", "While one sign of carrier conducts, the coefficient depends on how the relaxation time changes with energy, and not on its length. The second set of values has scattering in proportion to the density of states, which in doped crystals missed measurements by more, nearly always falling short, and sometimes had the wrong sign.", "Doping only moves the Fermi level in the static crystal's bands, which is crude at 10²¹ per cm³. Phonon drag and polarons are left out, and whether the crystal can be so doped or so heated isn't calculated.", "The remaining notes are on the crystal's structure and ground state.", "The gap in r²SCAN is typically 20 to 30% too narrow, by our tests."], "caution": "Some of these results are doubtful; see the notes after them.", "values": {"net_doping_per_cm3": [1e+18, 1e+19, 1e+20, 1e+21], "seebeck_coefficient_microvolt_per_K": {"300 K": [677, 479, 284, 114], "600 K": [758, 560, 362, 169], "900 K": [794, 596, 398, 200]}, "seebeck_coefficient_with_scattering_by_density_of_states_microvolt_per_K": {"300 K": [612, 414, 221, 54], "600 K": [700, 502, 304, 116], "900 K": [748, 550, 352, 157]}, "seebeck_coefficient_by_axis_microvolt_per_K": {"best conducting": {"300 K": [692, 494, 300, 130], "600 K": [768, 569, 371, 176], "900 K": [796, 597, 399, 199]}, "second": {"300 K": [647, 449, 253, 75], "600 K": [728, 530, 332, 143], "900 K": [775, 577, 379, 184]}, "third": {"300 K": [683, 485, 288, 100], "600 K": [768, 570, 372, 186], "900 K": [830, 632, 434, 244]}}, "conductivity_over_relaxation_time_1e18_per_ohm_m_s": {"300 K": [0.0089, 0.089, 0.87, 7.5], "600 K": [0.0062, 0.062, 0.61, 5.4], "900 K": [0.0044, 0.044, 0.44, 3.9]}, "conductivity_over_relaxation_time_by_axis_1e18_per_ohm_m_s": {"best conducting": {"300 K": [0.016, 0.16, 1.6, 15], "600 K": [0.012, 0.12, 1.2, 11], "900 K": [0.009, 0.09, 0.9, 8.2]}, "second": {"300 K": [0.0085, 0.085, 0.81, 5.4], "600 K": [0.0046, 0.046, 0.45, 3.5], "900 K": [0.0029, 0.029, 0.28, 2.4]}, "third": {"300 K": [0.0023, 0.023, 0.23, 2.0], "600 K": [0.0017, 0.017, 0.16, 1.4], "900 K": [0.0013, 0.013, 0.13, 1.2]}}, "fermi_level_below_the_valence_band_top_eV": {"300 K": [-0.14, -0.08, -0.02, 0.07], "600 K": [-0.34, -0.23, -0.1, 0.03], "900 K": [-0.57, -0.4, -0.22, -0.03]}, "conductivity_mass_in_electron_masses": {"300 K": [3.2, 3.2, 3.2, 3.8], "600 K": [4.5, 4.5, 4.6, 5.2], "900 K": [6.4, 6.4, 6.5, 7.2]}, "seebeck_mass_in_electron_masses": {"300 K": [4.1, 4.1, 4.2, 4.2], "600 K": [3.9, 3.9, 3.9, 3.7], "900 K": [3.4, 3.4, 3.4, 3.2]}, "highest_power_factor_over_relaxation_time_1e10_W_per_m_K2_s": {"300 K": 10, "600 K": 16, "900 K": 16}, "doping_at_that_power_factor_per_cm3": {"300 K": 5e+20, "600 K": 8e+20, "900 K": 1e+21}, "seebeck_coefficient_at_that_power_factor_microvolt_per_K": {"300 K": 154, "600 K": 185, "900 K": 200}, "gap_of_these_bands_eV": 4.77}, "structure": {"cell": {"a": 8.44, "b": 10.74, "c": 8.448, "beta": 111.07}, "sites": [["Ba", "8f", 0.2263, 0.0424, 0.4738], ["Zn", "4e", 0, 0.7416, 0.25], ["Si", "8f", 0.1141, 0.2816, 0.1371], ["O", "4e", 0, 0.3333, 0.25], ["O", "8f", 0.0286, 0.3525, 0.9555], ["O", "8f", 0.1093, 0.1323, 0.1322], ["O", "8f", 0.199, 0.1573, 0.7649]], "relaxed_in": "r²SCAN", "starting_structure": "a measured one from the Crystallography Open Database"}, "ground_state": {"method": "r²SCAN", "program": "dft", "energy_above_hull_meV_per_atom": 0, "magnetic_order": "none"}, "notes_on_the_results": {"notes": ["The bands have a gap of 4.77 eV, against a gap of 4.77 eV without spin–orbit coupling.", "Within 0.3 eV of their top, the valence bands have maxima at the zone-boundary point k = (0, 1, 0) (one valley), at the zone-boundary point k = (0.5, 0.5, −0.5) (2 valleys, 0.13 eV lower) and at the zone-boundary point k = (0, 1, 0) (one valley, 0.24 eV lower). Here k is in the reciprocal axes of the conventional cell. Valleys with a barrier of under 15 meV between them count as one.", "The highest power factor is sought among the dopings of 10¹⁷ to 10²¹ per cm³ that give the coefficient the carriers' own sign, and leave the Fermi level within 0.5 eV of the gap. At 900 K it is still rising at one of those limits."], "on_the_method": {"known_error": "In our only tests with gaps over 1 eV in r²SCAN, on three oxides and TiCoSb, whose gaps reach 2.2 eV, it fell short of all 14 measured coefficients, typically by a third."}}, "run_times": {"this_property": ["r²SCAN+SOC single point with band energies, 3 runs (24 atoms, 30 k-points): from 36 s (bands at 39 k-points) to 87 s (bands at 84 k-points) on 16 vCPUs (AMD EPYC), summing to 2.7 min.", "BoltzTraP2, band interpolation and Boltzmann transport (24 atoms, 19 bands, 115 irreducible k-points): 9 s on 4 vCPUs (AMD EPYC).", "BoltzTraP2, band interpolation and search for valleys (24 atoms, 19 bands, 115 irreducible k-points): 3 s on 4 vCPUs (AMD EPYC).", "Together these used 44 vCPU-minutes."]}}